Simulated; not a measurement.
{"formula": "AgNiBr4", "space_group": "P2/m", "property": "Bader charges", "method": {"name": "r²SCAN+U+rVV10 (U = 2.4 eV on Ni), with Bader's analysis of the density", "program": "our DFT code", "known_error": "In our tests on over 100 crystals, our DFT code's and VASP's mean charges of an element differed by 0.01 e in the median, and by about 0.3 e at most, in perchlorates, where our DFT code's match a calculation with all the electrons."}, "notes": ["Sites are numbered by element in the order of the structure's list, and are given only where an element's atoms differ by 0.05 e or more.", "A Bader charge is not an oxidation state: in a salt it's usually smaller, and in an alloy it also counts how the atoms share the space.", "Our own script averages the atoms' charges, and gives any maximum of the density on a bond between two like atoms of a non-metal or metalloid to those atoms.", "Electrons between the atoms, as in an electride, count as an atom's unless the density has a maximum there.", "The remaining notes are on the crystal's structure and ground state.", "r²SCAN+U+rVV10 can choose the wrong magnetic order, or give one to a crystal that really has none."], "caution": "The crystal's structure or ground state is in some doubt; see the notes after the results.", "structure": {"cell": {"a": 6.641, "b": 3.736, "c": 6.511, "beta": 110.46}, "sites": [["Ag", "1a", 0, 0, 0], ["Ni", "1e", 0.5, 0.5, 0], ["Br", "2m", 0.2674, 0, 0.7612], ["Br", "2n", 0.2746, 0.5, 0.2478]], "relaxed_in": "r²SCAN+U+rVV10 (U = 2.4 eV on Ni)", "starting_structure": "a calculated one from the Alexandria database"}, "values": {"mean_charges_e": {"Ag": 0.64, "Ni": 1.02, "Br": -0.42}, "charges_of_unlike_sites_e": {"Br1": -0.45, "Br2": -0.38}, "mean_basin_volumes_Å3": {"Ag": 17.3, "Ni": 11.2, "Br": 30.7}}, "ground_state": {"method": "r²SCAN+U+rVV10", "program": "our DFT code", "energy_above_hull_meV_per_atom": 35, "magnetic_order": "ferromagnetic", "kind_of_order_is_decided_in_this_method": false}, "notes_on_the_results": {"notes": ["The remaining notes are on the crystal's structure and ground state.", "The magnetic order is undecided, since the lowest states are too close to rank with confidence.", "The crystal comes out as a metal with its U, which suits insulators: a U favours moments, and an order of charges or orbitals that would open a gap can be missed."]}, "run_times": {"this_property": ["Our DFT code, r²SCAN+U+rVV10 single point with Bader charges (6 atoms, 640 k-points, spin-polarised): 42 s on 16 vCPUs (Intel Xeon)."]}}